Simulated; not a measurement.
{"formula": "CrTiO4(SO4)", "space_group": "P1", "property": "spin–orbit splittings at the band edges", "method": {"name": "r²SCAN with spin–orbit coupling", "program": "dft", "known_error": "In our tests on 11 semiconductors with no atom heavier than tellurium, r²SCAN's split-off energies were typically 5% under the measured ones (in Carrier and Wei, arXiv:cond-mat/0403409), while its gaps are usually too narrow, and its spin splittings have had only one test against measurement (Sakano et al., arXiv:1205.3005)."}, "notes": ["The bands, and so the gap, were made self-consistent with spin–orbit coupling, with no atom moved.", "Coordinates of k are in the reciprocal axes of the conventional cell.", "The remaining notes are on the crystal's structure and ground state.", "The gap in r²SCAN is typically 20 to 30% too narrow, by our tests."], "caution": "The crystal's structure or ground state is in some doubt; see the notes after the results.", "values": {"r²SCAN_gap_without_the_coupling_eV": 2.0, "r²SCAN_gap_with_the_coupling_eV": 2.0, "valence_top_at": "near k = (0.42, −0.33, 0.17)", "conduction_bottom_at": "zone-boundary point k = (0, 0.5, −0.5)", "valence_spin_splitting_meV": 2, "conduction_spin_splitting_meV": 0, "conduction_spin_splitting_coefficient_α_eV_Å": "under 0.05"}, "structure": {"cell": {"a": 8.6, "b": 8.631, "c": 8.843, "alpha": 116.55, "beta": 91.44, "gamma": 119.31}, "sites": [["Cr", "1a", 0, 0, 0], ["Cr", "1a", 0.0614, 0.5901, 0.4978], ["Cr", "1a", 0.7589, 0.0004, 0.478], ["Ti", "1a", 0.1661, 0.0854, 0.6657], ["Ti", "1a", 0.3738, 0.4878, 0.3043], ["Ti", "1a", 0.8637, 0.4965, 0.8261], ["S", "1a", 0.2373, 0.5316, 0.9768], ["S", "1a", 0.4891, 0.2998, 0.5007], ["S", "1a", 0.5379, 0.2879, -0.0092], ["O", "1a", 0.0024, 0.5693, 0.669], ["O", "1a", 0.0512, 0.9905, 0.8185], ["O", "1a", 0.0905, 0.579, 0.9769], ["O", "1a", 0.1627, 0.8374, 0.5483], ["O", "1a", 0.1946, 0.1839, 0.1741], ["O", "1a", 0.1596, 0.3351, 0.8001], ["O", "1a", 0.213, 0.5217, 0.4423], ["O", "1a", 0.2288, 0.4764, 0.1163], ["O", "1a", 0.3015, 0.1954, 0.5271], ["O", "1a", 0.4071, 0.2446, 0.8403], ["O", "1a", 0.4183, 0.6977, 0.0061], ["O", "1a", 0.5111, 0.154, 0.3601], ["O", "1a", 0.4998, 0.4633, 0.4716], ["O", "1a", 0.4916, 0.1042, -0.0129], ["O", "1a", 0.5389, 0.4474, 0.1574], ["O", "1a", 0.5481, 0.7795, 0.4173], ["O", "1a", 0.6358, 0.4229, 0.6757], ["O", "1a", 0.7286, 0.4015, 0.973], ["O", "1a", 0.7795, 0.0466, 0.3266], ["O", "1a", 0.7911, 0.2039, 0.6609], ["O", "1a", 0.8503, 0.0527, 0.0241], ["O", "1a", 0.8818, 0.4502, 0.3359], ["O", "1a", 0.914, 0.7632, 0.9726], ["O", "1a", 0.9273, 0.9637, 0.5144]], "relaxed_in": "r²SCAN", "starting_structure": "a calculated one from the Materials Project"}, "ground_state": {"method": "r²SCAN", "program": "dft", "energy_above_hull_meV_per_atom": 26, "magnetic_order": "none"}, "notes_on_the_results": {"notes": ["Without the coupling, neither edge is a threefold level that lies clear of the other bands, so no split-off energy is given.", "Spins at the valence edge: the band's two branches lie 1.7 meV apart. The edge is a valley away from the k-points at which time reversal makes them meet, so it has no linear coefficient.", "Spins at the conduction edge: the band's two branches lie within 1 meV of each other. Near the zone-boundary point k = (0, 0.5, −0.5) they have no splitting that is linear in k, or one with a coefficient under 0.05 eV Å. The fit gives about 0.024, which is too small to be resolved here.", "The remaining notes are on the crystal's structure and ground state.", "The crystal's relaxation moved far from the starting structure."]}, "run_times": {"this_property": ["r²SCAN+SOC single point with band energies (33 atoms, 3×3×3 k-mesh, with a search for the band edges over many further k-points): 3.0 min on 16 vCPUs (AMD EPYC)."]}}